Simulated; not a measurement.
{"formula": "FeRhPtCu", "space_group": "F-43m", "property": "band gap", "method": {"name": "HSE06, without phonons or spin–orbit coupling", "program": "dft", "known_error": "In our tests HSE06 closed several narrow gaps, of up to 0.3 eV, and an optical one of 0.75 eV. A zero can also be false where the real crystal has a lower symmetry."}, "notes": ["The remaining notes are on the crystal's structure and ground state.", "r²SCAN puts the magnetic metals Cr, Fe and Co too low in energy beside many of their compounds, so one that has been made can seem unstable, most of all where that element is among its competing phases.", "The magnetic orders were compared without spin–orbit coupling, which is strong on Rh, and can change which is lowest.", "r²SCAN can give a metal moments that are too large, or that the real one lacks, and can choose the wrong order."], "structure": {"cell": {"a": 5.971}, "sites": [["Fe", "4a", 0, 0, 0], ["Rh", "4c", 0.25, 0.25, 0.25], ["Pt", "4d", 0.75, 0.75, 0.75], ["Cu", "4b", 0.5, 0.5, 0.5]], "relaxed_in": "r²SCAN", "starting_structure": "a calculated one from the Alexandria database"}, "values": {"band_gap_eV": 0.0}, "ground_state": {"method": "r²SCAN", "program": "dft", "energy_above_hull_meV_per_atom": 8, "band_gap_eV": 0.0, "band_gap_with_spin_orbit_eV": 0.0, "magnetic_order": "ferromagnetic"}, "notes_on_the_results": {"notes": ["Neither spin has a gap at the Fermi level in HSE06."]}, "run_times": {"this_property": ["HSE06 single point with band energies (4 atoms, 7×7×7 k-mesh, bands at 7 k-points, spin-polarised): 33 s on 16 vCPUs (AMD EPYC).", "HSE06 single point (4 atoms, 7×7×7 k-mesh, spin-polarised): 17 s on 16 vCPUs (AMD EPYC).", "Together these used 13 vCPU-minutes."]}}